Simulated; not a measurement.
{"formula": "Ca8Al3", "space_group": "P-1", "property": "Bader charges", "method": {"name": "r²SCAN, with Bader's analysis of the density", "program": "our DFT code", "known_error": "In our tests on over 100 crystals, our DFT code's and VASP's mean charges of an element differed by 0.01 e in the median, and by about 0.3 e at most, in perchlorates, where our DFT code's match a calculation with all the electrons."}, "notes": ["Sites are numbered by element in the order of the structure's list, and are given only where an element's atoms differ by 0.05 e or more.", "A Bader charge is not an oxidation state: in a salt it's usually smaller, and in an alloy it also counts how the atoms share the space.", "Our own script averages the atoms' charges, and gives any maximum of the density on a bond between two like atoms of a non-metal or metalloid to those atoms.", "Electrons between the atoms, as in an electride, count as an atom's unless the density has a maximum there."], "caution": "The crystal's structure or ground state is in some doubt; see the notes after the results.", "structure": {"cell": {"a": 9.463, "b": 9.54, "c": 9.608, "alpha": 99.04, "beta": 100.94, "gamma": 119.75}, "sites": [["Ca", "2i", 0.033, 0.702, 0.1494], ["Ca", "2i", 0.0439, 0.7102, 0.7969], ["Ca", "2i", 0.1677, 0.122, 0.3901], ["Ca", "2i", 0.2018, 0.4974, 0.6107], ["Ca", "2i", 0.2742, 0.152, 0.8004], ["Ca", "2i", 0.3793, 0.4006, 0.149], ["Ca", "2i", 0.4206, 0.7687, 0.3937], ["Ca", "2i", 0.4622, 0.0612, 0.1707], ["Al", "1a", 0, 0, 0], ["Al", "1h", 0.5, 0.5, 0.5], ["Al", "2i", 0.1762, 0.8403, 0.5262], ["Al", "2i", 0.3267, 0.6623, 0.9998]], "relaxed_in": "r²SCAN", "starting_structure": "a calculated one from the Materials Project"}, "values": {"mean_charges_e": {"Ca": 1.19, "Al": -3.18}, "charges_of_unlike_sites_e": {"Ca1": 1.2, "Ca2": 1.16, "Ca3": 1.21, "Ca4": 1.21, "Ca5": 1.15, "Ca6": 1.21, "Ca7": 1.21, "Ca8": 1.19, "Al1": -3.11, "Al2": -3.43, "Al3": -3.17, "Al4": -3.1}, "mean_basin_volumes_Å3": {"Ca": 18.9, "Al": 67.5}}, "ground_state": {"method": "r²SCAN", "program": "our DFT code", "energy_above_hull_meV_per_atom": 0, "magnetic_order": "ferromagnetic", "kind_of_order_is_decided_in_this_method": false}, "notes_on_the_results": {"notes": ["The remaining notes are on the crystal's structure and ground state.", "DFT often gives a metal weak moments that the real one lacks, so this one's may not be real."]}, "run_times": {"this_property": ["Our DFT code, r²SCAN single point with Bader charges, 2 runs (22 atoms, 150 k-points, spin-polarised): 3.2 to 4.7 min each on 16 vCPUs (AMD EPYC)."]}}